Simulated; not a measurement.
{"formula": "HoHP4O12", "space_group": "P2_1/c", "property": "relaxed structure and formation energy", "method": {"name": "r²SCAN", "program": "our DFT code", "known_error": "On compounds of trivalent lanthanides with 4f in the core in our tests, it missed measured volumes by 1.5% and five formation enthalpies by 0.1 eV per atom on average. Its competing phases and elements may have used any of our builds. Put on one zero, their energies agreed within 0.13 meV per atom in nine of ten, but about one magnetic run in fifty ended in another state."}, "notes": ["The hull is built from a list of measured and predicted phases of these elements, in the same method. Most of those were relaxed by a learned potential and then loosely by DFT, which in a few left the potential's cell as it was.", "A label such as P1 counts that element's sites, in the structure's order.", "Our list of phases has no other structure of this formula, so none was compared.", "Ho is calculated as trivalent, with its 4f electrons held in the core, so their moment and levels are left out. Its PAW file is pslibrary's, regenerated with an added f projector that was set by agreement with VASP.", "Holding 4f in the core leaves false steps in formation energy from one lanthanide to the next. In our tests against measurement, and relative to La₂O₃, the sesquioxides in plain r²SCAN are bound too weakly by 0.4 eV for each Pr, 0.25 for Nd and 0.1 for Sm, and too strongly by up to 0.1 for Tb to Er and 0.2 for Tm. Gd's and Lu's, with 4f in the valence, are 0.15 and 0.2 too weak on that scale. The steps are smaller in alloys. The energy above the hull mostly cancels these steps. A frozen 4f shell overstates the lanthanides' contraction. In our r²SCAN tests against measured cells, insulators' volumes were typically 2% too large with Pr or Nd and 1 to 2% too small with Dy to Tm, against 0.5% too large with Y, La or Lu.", "The gap in r²SCAN is usually too narrow, but the 4f levels that are left out, above all Pr's and Tb's, can really lie inside a wide gap, and make the real one narrower still."], "structure": {"cell": {"a": 13.639, "b": 7.121, "c": 9.607, "beta": 101.23}, "sites": [["Ho", "4e", 0.2303, 0.0564, 0.0604], ["H", "4e", 0.2893, 0.6373, 0.9444], ["P", "4e", 0.095, 0.1042, 0.713], ["P", "4e", 0.1125, 0.714, 0.7944], ["P", "4e", 0.3986, 0.152, 0.8106], ["P", "4e", 0.4009, 0.6782, 0.1254], ["O", "4e", 0.0143, 0.6776, 0.8564], ["O", "4e", 0.0825, 0.6174, 0.1862], ["O", "4e", 0.1162, 0.1408, 0.8687], ["O", "4e", 0.1354, 0.5502, 0.7098], ["O", "4e", 0.1642, 0.1735, 0.6233], ["O", "4e", 0.1913, 0.726, 0.4182], ["O", "4e", 0.3338, 0.6841, 0.6738], ["O", "4e", 0.3369, 0.0799, 0.9096], ["O", "4e", 0.3542, 0.5744, 0.9876], ["O", "4e", 0.3586, 0.2093, 0.1998], ["O", "4e", 0.4437, 0.5249, 0.2385], ["O", "4e", 0.4998, 0.7303, 0.5937]], "relaxed_in": "r²SCAN", "before_relaxation": {"source": "a measured one from the Crystallography Open Database", "space_group": "P2_1/c", "cell": {"a": 13.633, "b": 7.092, "c": 9.591, "beta": 101.05}, "sites": [["Ho", "4e", 0.2295, 0.0566, 0.0593], ["H", "4e", 0.295, 0.606, 0.932], ["P", "4e", 0.0944, 0.1012, 0.7104], ["P", "4e", 0.1118, 0.7115, 0.7953], ["P", "4e", 0.3993, 0.153, 0.812], ["P", "4e", 0.4012, 0.675, 0.1249], ["O", "4e", 0.0147, 0.6743, 0.8588], ["O", "4e", 0.0814, 0.6212, 0.1868], ["O", "4e", 0.1161, 0.1414, 0.8649], ["O", "4e", 0.1349, 0.5475, 0.712], ["O", "4e", 0.1633, 0.1669, 0.62], ["O", "4e", 0.1904, 0.7267, 0.4176], ["O", "4e", 0.3334, 0.6891, 0.6737], ["O", "4e", 0.3395, 0.0788, 0.9111], ["O", "4e", 0.3568, 0.5703, 0.9874], ["O", "4e", 0.3581, 0.208, 0.2034], ["O", "4e", 0.4438, 0.5209, 0.2376], ["O", "4e", 0.4995, 0.7308, 0.5942]]}}, "values": {"formation_energy_eV_per_atom": -2.512, "energy_above_hull_meV_per_atom": 0, "band_gap_eV": 6.52, "gap_is_direct": false, "least_direct_gap_eV": 6.54, "density_g_per_cm3": 3.5, "volume_Å3_per_atom": 12.71, "magnetic_order_without_4f_moments": "none", "dimensions_of_bonding": 3, "is_polar": false, "nearest_neighbours_Å": {"H–O": 1.01, "P–O": 1.48, "Ho–O": 2.24}, "neighbours": {"Ho": "7 O at 2.24 to 2.43 Å", "H": "1 O at 1.01 Å, facing 1 O at 1.63 Å (O–H···O 163°)", "P1, P2, P3 and P4": "4 O at 1.48 to 1.62 Å", "O1, O2, O11 and O12": "2 P at 1.57 to 1.62 Å (129 to 136° apart)", "O3, O4, O5, O6, O7, O8 and O10": "1 P at 1.48 to 1.50 Å and 1 Ho at 2.24 to 2.43 Å", "O9": "1 H at 1.01 Å and 1 P at 1.54 Å"}, "lowest_mixture_of_other_formulas": [{"formula": "HoP3O9", "space_group": "Cc", "share_of_atoms": 0.481, "formation_energy_eV_per_atom": -2.733, "structure_is_by_analogy": true}, {"formula": "HoP5O14", "space_group": "C2/c", "share_of_atoms": 0.37, "formation_energy_eV_per_atom": -2.548, "structure_is_from": "the Materials Project"}, {"formula": "H3PO4", "space_group": "P2_1/c", "share_of_atoms": 0.148, "formation_energy_eV_per_atom": -1.61, "structure_is_from": "the Materials Project"}], "energy_above_that_mixture_meV_per_atom": -14}, "measured": ["Measured at an unlisted temperature: a = 13.633 Å, b = 7.092 Å, c = 9.591 Å and β = 101.05° (Förg and Höppe, Dalton Transactions, 2015; COD 7036796). The relaxed volume is 0.6% larger. In the measured cell, the relaxed fractional coordinates put every atom but H within 0.06 Å of its measured place, and every H within 0.27 Å. A measured place of H is often rough, above all where it was found with X-rays, which hardly see H and put it too near the atom that it is bonded to.", "Measured: volume 12.64 Å³/atom (296 K, diffraction)."], "notes_on_the_results": {"notes": ["DFT reaches this structure both by itself and after a learned potential has taken the relaxation's first steps. No distortion of lower symmetry was looked for, except any that an order of spins or orbitals brings, so the crystal may be unstable against one.", "Through its 7 O, Ho shares corners with 7 P. Through their 4 O, P1 to P3 each share corners with 2 Ho and 2 P (P–O–P 129 to 136°). Through its 4 O, P4 shares corners with 1 Ho and 2 P (P–O–P 135 to 136°).", "The formation energy is relative to hcp Ho (taken without spin, though weak 5d moments would lower that metal by about 20 meV per atom in r²SCAN with 4f frozen), H₂ molecules, black P (measured enthalpies usually start from red P or else from white P, which lies higher) and O₂ molecules.", "The relaxed crystal is itself among the listed phases, one from the Materials Project, and the Materials Project or the COD lists a sample in its space group.", "No moments survive from a start with parallel spins.", "The band gap is indirect, from a point near k = (0.44, 0.37, 0.03) to Γ. The least direct gap lies at Γ. Here k is in the reciprocal axes of the conventional cell."]}, "run_times": {"relaxation_and_ground_state": ["The learned potential PET-OMat, first guess at the structure, which DFT may not use (72 atoms): 22 s on 4 vCPUs (AMD EPYC).", "Our DFT code, r²SCAN single point, 3 runs (72 atoms): from 21 s (12 k-points, spin-polarised) to 25 s (50 k-points) on 16 vCPUs (AMD EPYC), summing to 71 s.", "Our DFT code, r²SCAN relaxation, 2 runs (72 atoms, 8 steps): 24 s (8 k-points) and 35 s (12 k-points) on 16 vCPUs (AMD EPYC).", "Our DFT code, r²SCAN single point with band energies, 2 runs (72 atoms, 12 k-points): 32 s (bands at 32 k-points) and 48 s (bands at 54 k-points) on 16 vCPUs (AMD EPYC).", "Together these used 57 vCPU-minutes."]}}